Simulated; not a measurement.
{"formula": "NiGe2", "space_group": "Fm-3m", "property": "electron–phonon coupling and superconductivity", "method": {"name": "Harmonic phonons and their coupling to the electrons by linear response in r²SCAN, without spin–orbit coupling, and then the isotropic Eliashberg equations, with an assumed μ* of 0.13, the conventional value (arXiv:cond-mat/9604124), which we take at the phonons' root mean square energy", "program": "dft", "known_error": "In our tests on 39 superconductors it gave 0.3 to 5.5 times the measured transition temperature, and typically 1.3 times, on 20 its λ was typically 1.5 times the value inferred from experiment, and a few metals that hardly superconduct, or don't, got transitions of up to 12 K."}, "notes": ["The mesh of phonons stands for a supercell 12 Å wide. The electrons' smearing of 0.4 eV, with which the phonons were calculated, can hide a weak charge-density wave. For the sums over the Fermi surface, the phonons and their coupling were interpolated onto a much denser mesh.", "In our test, V and two compounds of Ni got three to five times their measured transitions, and other crystals that are rich in V, Cr or Ni may too.", "A transition temperature of zero means that none was found down to 0.1 K.", "Our own script gets the gap at 0 K, which is Δ and not 2Δ, from the isotropic transition by Mitrović's fit, the coherence length from that gap, and the penetration depth from λ and the plasma energy, as means over directions for a crystal without defects."], "caution": "Some of these results are doubtful; see the notes after them.", "structure": {"cell": {"a": 5.682}, "sites": [["Ni", "4a", 0, 0, 0], ["Ge", "8c", 0.25, 0.25, 0.25]], "relaxed_in": "r²SCAN", "starting_structure": "a calculated one from the Alexandria database"}, "values": {"electron_phonon_coupling_lambda": 0.4, "lambda_by_the_element_that_moves": {"Ni": 0.14, "Ge": 0.26}, "three_lowest_branches_share_of_lambda_percent": 57, "most_strongly_coupled_share_of_the_zone_that_gives_half_of_lambda_percent": 38, "superconducting_temperature_K": 0.24, "superconducting_temperature_at_other_mu_star_K": {"0.10": 0.58, "0.16": 0}, "superconducting_temperature_anisotropic_K": 0.4, "superconducting_temperature_by_mcmillans_formula_K": 0.28, "superconducting_temperature_by_allen_and_dynes_formula_K": 0.29, "superconducting_gap_meV": 0.036, "london_penetration_depth_nm": 36, "coherence_length_nm": 3600, "sommerfeld_coefficient_with_phonon_enhancement_mJ_per_K2_per_mol_of_formula_units": 3.4, "states_of_both_spins_at_fermi_level_per_eV_per_atom": 0.34, "plasma_energy_eV": 6.5, "root_mean_square_fermi_speed_1e6_m_per_s": 0.85, "coupling_weighted_logarithmic_mean_phonon_energy_meV": 14, "coupling_weighted_root_mean_square_phonon_energy_meV": 18, "lambda_times_mean_square_phonon_energy_meV2": 120, "phonon_energy_below_which_half_of_lambda_lies_meV": 15, "highest_phonon_energy_meV": 30}, "ground_state": {"method": "r²SCAN", "program": "dft", "energy_above_hull_meV_per_atom": 63, "magnetic_order": "none"}, "notes_on_the_results": {"notes": ["The anisotropic transition temperature is from equations that let the gap vary over the Fermi surface, and follow the density of states away from the Fermi level. At a quarter of that temperature, the middle 90% of the states at the Fermi level have gaps of 0.031 to 0.078 meV, a spread of 91% of their mean. With a transition under 1 K, that spread is unsure, and isn't among the values.", "With an eighth of the points on the mesh for the Fermi surface, λ comes out 1% lower, and the transition within 0.1 K. The full mesh's density of states is within 3% of the converged one. The phonons' own mesh wasn't refined. The phonons were calculated directly at none of the wavevectors that would double the primitive cell, so an instability there could be missed."]}, "run_times": {"this_property": ["r²SCAN single point (3 atoms, 6×6×6 k-mesh): 3 s on 4 vCPUs (Intel Xeon 6975P-C).", "r²SCAN relaxation, 2 runs (3 atoms, 5 steps): 4 s (9×9×9 k-mesh) and 6 s (17×17×17 k-mesh) on 4 vCPUs (AMD EPYC 9R45).", "r²SCAN DFPT electron–phonon coupling with its ground state, Boltzmann resistivity and Eliashberg equations (3 atoms, 9×9×9 k-mesh, 3×3×3 q-mesh, 24×24×24 fine k- and q-mesh): 4.2 min on 16 vCPUs (AMD EPYC).", "Together these used 68 vCPU-minutes."]}}